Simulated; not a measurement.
{"formula": "C10H16ClN2S4Sb", "space_group": "P-1", "property": "Bader charges", "method": {"name": "r²SCAN+rVV10, with Bader's analysis of the density", "program": "our DFT code", "known_error": "In our tests on over 100 crystals, our DFT code's and VASP's mean charges of an element differed by 0.01 e in the median, and by about 0.3 e at most, in perchlorates, where our DFT code's match a calculation with all the electrons."}, "notes": ["Sites are numbered by element in the order of the structure's list, and are given only where an element's atoms differ by 0.05 e or more.", "A Bader charge is not an oxidation state: in a salt it's usually smaller, and in an alloy it also counts how the atoms share the space.", "Our own script averages the atoms' charges, and gives any maximum of the density on a bond between two like atoms of a non-metal or metalloid to those atoms.", "The values leave out spin–orbit coupling.", "The remaining notes are on the crystal's structure and ground state.", "In a crystal of molecules, the gap in r²SCAN+rVV10 was typically 35 to 45% narrower than by G₀W₀ in our tests."], "structure": {"cell": {"a": 6.221, "b": 10.263, "c": 13.105, "alpha": 111.06, "beta": 91.19, "gamma": 102.71}, "sites": [["N", "2i", 0.1199, 0.2443, 0.0772], ["N", "2i", 0.3429, 0.87, 0.5733], ["H", "2i", -0.0044, 0.8408, 0.5605], ["H", "2i", 0.0462, 0.8952, 0.7412], ["H", "2i", 0.0625, 0.3838, 0.5971], ["H", "2i", 0.049, 0.4389, 0.1752], ["H", "2i", 0.0921, 0.039, 0.0839], ["H", "2i", 0.13, 0.905, 0.4636], ["H", "2i", 0.1496, 0.6684, 0.9407], ["H", "2i", 0.126, 0.2823, 0.3048], ["H", "2i", 0.189, 0.6764, 0.3552], ["H", "2i", 0.2345, 0.6793, 0.7413], ["H", "2i", 0.1455, 0.5934, 0.5571], ["H", "2i", 0.2925, 0.8409, 0.8587], ["H", "2i", 0.2943, 0.5235, 0.4438], ["H", "2i", 0.3306, 0.1717, 0.1606], ["H", "2i", 0.4307, 0.25, 0.5035], ["H", "2i", 0.4871, 0.2526, 0.3715], ["Sb", "2i", 0.4623, 0.6931, 0.1709], ["C", "2i", 0.0413, 0.6713, 0.8754], ["C", "2i", 0.0199, 0.1957, 0.2349], ["C", "2i", 0.1097, 0.6767, 0.429], ["C", "2i", 0.1282, 0.8314, 0.5066], ["C", "2i", 0.1606, 0.75, 0.8064], ["C", "2i", 0.1538, 0.1524, 0.1375], ["C", "2i", 0.2351, 0.2558, 0.9966], ["C", "2i", 0.2421, 0.6187, 0.495], ["C", "2i", 0.4327, 0.0002, 0.6468], ["C", "2i", 0.4398, 0.7453, 0.5513], ["S", "2i", 0.2065, 0.3761, 0.9352], ["S", "2i", 0.2755, 0.1278, 0.6696], ["S", "2i", 0.3133, 0.9546, 0.2826], ["S", "2i", 0.4177, 0.1498, 0.9476], ["Cl", "2i", 0.4711, 0.494, 0.7422]], "relaxed_in": "r²SCAN+rVV10", "starting_structure": "a measured one from the Crystallography Open Database"}, "values": {"mean_charges_e": {"N": -1.25, "H": 0.04, "Sb": 1.36, "C": 0.18, "S": -0.15, "Cl": -0.69}, "charges_of_unlike_sites_e": {"H1": 0.04, "H2": 0.04, "H3": 0.05, "H4": 0.05, "H5": 0.04, "H6": 0.07, "H7": 0.06, "H8": 0.01, "H9": 0.01, "H10": 0.04, "H11": 0.01, "H12": 0.03, "H13": 0.04, "H14": 0.07, "H15": 0.06, "H16": 0.06, "C1": 0.31, "C2": 0.02, "C3": 0.01, "C4": 0.3, "C5": 0.01, "C6": 0.31, "C7": 0.28, "C8": 0.02, "C9": 0.2, "C10": 0.31, "S1": -0.18, "S2": -0.21, "S3": -0.05, "S4": -0.14}, "mean_basin_volumes_Å3": {"N": 10.8, "H": 6.4, "Sb": 23.4, "C": 8.4, "S": 28.0, "Cl": 33.1}}, "ground_state": {"method": "r²SCAN+rVV10", "program": "our DFT code", "energy_above_hull_meV_per_atom": 138, "magnetic_order": "none"}, "notes_on_the_results": {"notes": ["The remaining notes are on the crystal's structure and ground state.", "Its volume ends 5% smaller than in the measured structure from which it began. The calculation leaves out thermal and zero-point expansion."]}, "run_times": {"this_property": ["Our DFT code, r²SCAN+rVV10 single point with Bader charges (68 atoms, 72 k-points): 50 s on 16 vCPUs (AMD EPYC)."]}}